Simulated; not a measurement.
{"formula": "Sr3Cu2Al2", "space_group": "Pbcm", "property": "magnetic ground state among collinear orders", "method": {"name": "r²SCAN", "program": "dft", "known_error": "On metals with no moment on V to Ni or in an f shell in our tests, it told rightly whether a magnet has a net moment or is an antiferromagnet in 4 of 7, gave moments to 7 of 18 that have no magnetic order, and made weak magnets' moments several times too large. Its competing phases and elements may have used any of our builds. Put on one zero, their energies agreed within 0.13 meV per atom in nine of ten, but about one magnetic run in fifty ended in another state."}, "notes": ["The moments are spins alone, and a site's is that within a sphere whose radius is about 0.4 of its atom's shortest bond.", "A label such as Al2 counts that element's sites, in the structure's order.", "The polarisation is averaged over about 0.1 eV."], "caution": "Some of these results are doubtful; see the notes after them.", "values": {"magnetic_order": "ferromagnetic", "kind_of_order_is_decided_in_this_method": false, "net_moment_μB_per_formula_unit": 0.27, "magnetisation_T": 0.017, "site_moments_μB": {"Al2": 0.05}, "spin_polarisation_at_fermi_level_percent": 8, "list_of_orders": [{"order": "parallel spins", "energy_meV_per_magnetic_atom": 0}, {"order": "no moments", "energy_meV_per_magnetic_atom": 4.0}]}, "structure": {"cell": {"a": 6.145, "b": 8.7, "c": 13.767}, "sites": [["Sr", "4d", 0.1651, 0.2365, 0.25], ["Sr", "8e", 0.3605, 0.6101, 0.5995], ["Cu", "8e", 0.106, 0.5261, 0.0847], ["Al", "4c", 0.1167, 0.25, 0], ["Al", "4d", 0.3028, 0.5851, 0.25]], "relaxed_in": "r²SCAN", "starting_structure": "a calculated one from the Alexandria database"}, "ground_state": {"method": "r²SCAN", "program": "dft", "energy_above_hull_meV_per_atom": 83}, "notes_on_the_results": {"notes": ["By their coarse meshes of k-points, the list's energies can be several meV off.", "The magnetic order is undecided, since the lowest states are too close to rank with confidence. The values are for one of them. DFT often gives a metal weak moments that the real one lacks, so this one's may not be real.", "No state is clearly lower than this one, of those found from seven collinear starts. The list's distances and energies, per magnetic atom, are from rougher runs with fewer k-points, on the structure relaxed from parallel spins. With the full k-points, and relaxed only where that promised a gain, the best other state lies 2.3 meV per magnetic atom higher. Most of the moment lies outside the spheres of the atoms that count as magnetic, so these energies aren't couplings between those atoms' spins. One rougher run, whose opposed spins are slight within the atomic spheres, ended 1.4 meV per magnetic atom below parallel spins, and isn't counted among the other states. The atoms that count as magnetic here are half of the Al."]}}